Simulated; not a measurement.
{"formula": "Ba2Nb2O7", "space_group": "Cmc2_1", "property": "barrier to an ion's migration", "of": {"ion": "Ba", "charge": 2, "mechanism": "vacancy", "path": "the easiest that leads in all three directions"}, "method": {"name": "r²SCAN in a supercell, on paths from nudged elastic bands in the learned potential PET-MAD", "program": "The DFT code, with UPET 0.3.1 and ASE 3.30 for the paths", "known_error": "For doubly charged ions in crystals without moments we have compared only four barriers with measurements, which plain r²SCAN missed by 0.1 to 0.3 eV, three of them too low; the highest of those barriers is about 2.7 eV."}, "notes": ["The barrier is the least energy, above the lowest form of one isolated vacancy, at which the hops that were found join into one network in three directions. The energy to make the vacancy, its binding to other defects, and zero-point motion are left out.", "The supercell has 88 atoms and repeats every 10.0 Å, with the crystal's lattice held. The vacancy is made by removing Ba²⁺, against a uniform background charge, so no polaron goes with it.", "The potential's own figures come from structures that the learned potential PET-MAD relaxed and DFT didn't. The potential was trained on r²SCAN, and has no notion of charge.", "Within one search, any second potential only recalculates the energies, with no atom moved, and its figures aren't given here.", "An element's sites are numbered in the order in which the structure lists them.", "The search follows a limited number of forms and hops, and can miss a lower path.", "Fixed settings of the search for hops, unless a run says otherwise: BFGS relaxes the defect's forms to 0.015 eV/Å or for 150 steps, whichever comes first. Each hop is first relaxed halfway along, in up to 5 of the roomiest ways past the atoms in between. Only hops that may bear on a barrier, and a few more, get a band, by one of those ways. Another way gets one only if its middle lies below that band's top, so a lower way can be missed. A band starts with 5 to 9 images between its ends, and has springs of 1 eV/Å² and the improved tangent. FIRE moves it to 0.3 eV/Å or for 25 steps, and then, with its top image climbing and looser limits for the others, to 0.04 eV/Å or for 80 steps. A band that passes a resting place is split there. A top image that hasn't settled is then moved on its own, by BFGS. A hop is given up if its ends relax to other places, if over 0.12 eV/Å is left on its top image, or if an atom jumps over 2.2 Å between images. In a larger cell BFGS relaxes each form and saddle to 0.01 eV/Å or for 110 steps, with a saddle kept from moving along its unstable mode, or along its band if none is found. It counts as lost there if its fastest atom's distance to one of its 4 nearest neighbours changes by over 0.3 Å. Any band still running 120 minutes into the search is stopped, and so is any relaxation at 180 minutes.", "Fixed settings of the denser bands in PET-MAD: up to 12 hops that still have no saddle, and may decide the easiest path or the barrier that was asked for, get such bands from two starts, and keep the lower. Those have 7 to 35 images between their ends, whatever number the run has set, and springs of 5 eV/Å². FIRE moves them whole for up to 250 steps, and only then do their top images climb, by BFGS. They are given up 220 minutes into the search, and in this potential the search's other two limits on time are 180 minutes longer than usual.", "Fixed settings of DFT's correction of a hop: it takes up to 10 quasi-Newton steps, which start from the potential's force constants and move no atom over 0.2 Å. They end once the next is predicted to change the energy by under 0.02 eV, or 0.06 after the last that is allowed, and that change is added. A saddle whose first forces reach 0.15 eV/Å (rms) is also tested by a step off it, if any step is left.", "The remaining notes are on the crystal's structure and ground state.", "In a wide-gap oxide of Ti, V, Nb, Ta, Mo or W, the gap in r²SCAN is typically 0 to 15% below the measured edge of absorption, by our tests."], "caution": "Some of these results are doubtful; see the notes after them.", "structure": {"cell": {"a": 4.018, "b": 27.277, "c": 6.019}, "sites": [["Ba", "4a", 0, 0.0514, 0], ["Ba", "4a", 0, 0.2008, 0.4276], ["Nb", "4a", 0, 0.3364, 0.451], ["Nb", "4a", 0, 0.4389, 0.9934], ["O", "4a", 0, 0.0531, 0.5242], ["O", "4a", 0, 0.1527, 0.9833], ["O", "4a", 0, 0.2873, 0.6632], ["O", "4a", 0, 0.2968, 0.2116], ["O", "4a", 0, 0.3906, 0.7828], ["O", "4a", 0, 0.403, 0.2788], ["O", "4a", 0, 0.4941, 0.7899]], "relaxed_in": "r²SCAN", "starting_structure": "a guess, made by putting other elements into another crystal's structure, and relaxing or resizing it with learned potentials"}, "values": {"barrier_in_all_three_directions_eV": 3.24, "hops_calculated_in_DFT": [{"between": "Ba1 and Ba2", "length_Å": 4.82, "direction": "in the bc plane", "saddle_above_the_lowest_form_eV": 2.58}, {"between": "Ba2 and Ba2", "length_Å": 4.51, "saddle_above_the_lowest_form_eV": 3.24}], "neighbours_of_the_moving_ion": {"at_the_limiting_saddle": "3 O at 2.35 to 2.72 Å, 4 more O at 2.96 to 3.18 Å and 3 Nb at 3.33 to 3.67 Å", "nearest_other_atom_there": "O at 3.37 Å", "nearest_O_when_it_is_on_its_lattice_site": "7 at 2.58 to 2.98 Å"}, "by_the_learned_potential_alone": {"barrier_in_all_three_directions_without_size_correction_eV": null, "energies_along_the_limiting_hop_without_size_correction_eV": [0.51, 0.73, 1.29, 2.06, 2.74, 3.11, 2.81, 2.12, 1.36, 0.77, 0.51], "limiting_hop_bows_by_Å": 0.3}}, "ground_state": {"method": "r²SCAN", "program": "dft", "energy_above_hull_meV_per_atom": 10, "magnetic_order": "none"}, "notes_on_the_results": {"notes": ["As the potential relaxes it in this supercell, without DFT, the vacancy is lowest at Ba1. It is 0.50 eV higher at Ba2.", "The path also needs 1 other kind of hop, with a lower saddle, which this calculation left to the potential.", "The barrier isn't corrected for the strain between the defect and its periodic copies, which is often worth 0.1 eV. The potential's correction, from a cell of 264 atoms (16.1 Å), wasn't applied, since not every form and saddle could be followed into that cell. The potential's own barrier is about the same in both cells, at 3.11 and 3.14 eV. By a sum over point charges, the charge's interaction with its copies makes the barrier too high by about 0.7 eV divided by the static permittivity, which wasn't calculated.", "On the potential's vacancy and saddle, r²SCAN found forces of 0.10 eV/Å (rms). Relaxing them in r²SCAN moved atoms by up to 0.06 Å. That took 1 step for the vacancy and 1 step for the saddle.", "Of 10 candidate hops, the potential has a finished band for 6. The search dropped 2 of the 10 beforehand, for lying over about 5 eV halfway or for sliding to another resting place. With no correction for the cell's size, it has the limiting hop's top at 3.11 eV. The lowest hops that this calculation left to the potential are one from Ba1 to Ba1, of 4.11 Å in the bc plane, with its top at 1.59 eV; one from Ba2 to Ba2, of 4.02 Å along a, at 2.66 eV; one from Ba1 to Ba1, of 4.02 Å along a, at 3.17 eV. Those with no finished band include one from Ba1 to Ba1, of 6.02 Å along c, whose roughly relaxed middle lies at 4.61 eV.", "The easiest path, which crosses the crystal along c, takes 1.78 eV, by a calculation that rests partly on structures which only the potential relaxed.", "The potential's own barrier has no value, since the top of a hop that may decide the barrier changes from 1.59 to 2.13 eV between supercells of 88 and 264 atoms. Taken as they stand, its energies give 3.11 eV in this supercell. The potential's own barrier is rough, as any over 3 eV is, since a potential learns few cells that are so squeezed."]}, "run_times": {"this_property": ["The learned potential PET-MAD, relaxations and nudged elastic bands for a vacancy's hops, then single points of the smaller cell in PET-OMat (87 atoms, at least 6 paths, minima and saddles relaxed again with 263 atoms): 30 min on 16 vCPUs (AMD EPYC).", "The learned potential PET-MAD, finite-difference Hessian to precondition DFT's steps, 3 runs (87 atoms): 69 to 77 s each on 4 vCPUs (Intel Xeon), summing to 3.6 min.", "r²SCAN single point, 7 runs (87 atoms, 1 k-point, charged cell): 34 to 40 s each on 4 vCPUs (AMD EPYC), summing to 4.4 min.", "Together these used 8.4 vCPU-hours."]}}